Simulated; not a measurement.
{"formula": "MgAl2O4", "space_group": "Fd-3m", "property": "the optical frequencies, with the atoms that move in each", "method": {"name": "lattice dynamics at Γ, starting from the crystal as relaxed in PBE0", "program": "our DFT code", "run_in": "PBE0", "as_run": ["Our DFT code calculated the vibrations at Γ by perturbation theory in PBE0, for the relaxed crystal."], "in_general": "The harmonic frequencies at the zone centre of the primitive cell are calculated in the ground state's own method and magnetic order, for a metal or an insulator. They leave out the longitudinal shift, anharmonicity and the rest of the zone, so they can't show that a crystal is stable. Against 15 or more crystals' measurements, r²SCAN's and HSE06's highest frequency was typically 2 or 3% off, more if soft. Our DFT code gives the force constants, or VASP the forces on displaced atoms, from which our own scripts take them. The scripts impose the crystal's symmetry and the acoustic sum rule, and find the modes."}, "notes": ["Our DFT code calculated the vibrations at Γ by perturbation theory in PBE0, for the relaxed crystal."], "structure": {"origin_choice": 2, "cell": {"a": 8.077}, "sites": [["Mg", "8a", 0.125, 0.125, 0.125], ["Al", "16d", 0.5, 0.5, 0.5], ["O", "32e", 0.2636, 0.2636, 0.2636]], "relaxed_in": "PBE0", "starting_structure": "a measured one from the Crystallography Open Database"}, "values": {"lowest_optical_vibration_at_Γ_in_cm⁻¹": 267, "highest_vibration_at_Γ_without_the_longitudinal_shift_in_cm⁻¹": 774}, "notes_on_the_results": {"notes": ["Optical vibrations at Γ in cm⁻¹, each with the element that has the largest share of its kinetic energy: 267 (×3, 81% Al), 309 (×3, 51% Mg), 315 (×3, 71% Mg), 344 (×3, 100% O), 395 (×2, 100% Al), 408 (×2, 100% O), 459 (×3, 81% O), 475 (×3, 52% Al), 561 (×3, 76% O), 583 (×3, 44% Al), 607 (×2, 100% O), 662 (99% Al), 673 (×3, 95% O), 677 (×3, 59% O), 758 (99% O), 774 (100% O). In a polar crystal these are the transverse frequencies.", "Each element's frequency in cm⁻¹, if one of its atoms moved in every primitive cell, all in step, with the other atoms held, as a root mean square over sites and directions: Mg 401, Al 453 and O 529. The root mean square of all the frequencies at Γ, with the three acoustic ones as zero, is 492 cm⁻¹."]}, "run_times": {"this_calculation": ["Our DFT code, PBE0 DFPT Γ-point phonons with their ground state (14 atoms, 4×4×4 k-mesh): 2.1 min on 16 vCPUs (Intel Xeon)."]}}